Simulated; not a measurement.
{"formula": "Fe3Pd4Pt", "space_group": "Pmma", "property": "relaxed structure and formation energy", "method": {"name": "r²SCAN", "program": "dft", "known_error": "On magnetic metals in our tests, it missed measured formation enthalpies by 0.08 eV per atom and volumes by 2% on average. Its competing phases and elements may have used any of our builds. Put on one zero, their energies agreed within 0.13 meV per atom in nine of ten, but about one magnetic run in fifty ended in another state."}, "notes": ["A learned potential took the relaxation's first steps, and DFT finished it. No distortion of lower symmetry was looked for, except any that an order of spins or orbitals brings, so the crystal may be unstable against one.", "The values with spin–orbit coupling rest on a further run, with no atom moved and the spins started along c. All the others leave it out.", "The hull is built from a list of measured and predicted phases of these elements, in the same method. Most of those were relaxed by a learned potential and then loosely by DFT, which in a few left the potential's cell as it was.", "In our tests the cohesive energies of 22 transition metals missed by 0.4 eV per atom on average, and a compound carries its elements' errors in proportion.", "The states at the Fermi level are averaged over about 0.1 eV.", "A label such as Fe1 counts that element's sites, in the structure's order.", "The formation energy is relative to ferromagnetic bcc Fe, fcc Pd (ferromagnetic in r²SCAN, unlike the real metal; the moments lower that metal by about 10 meV per Pd atom) and fcc Pt.", "Our list of phases has no other structure of this formula, so none was compared.", "r²SCAN puts the magnetic metals Cr, Fe and Co too low in energy beside many of their compounds, so one that has been made can seem unstable, most of all where that element is among its competing phases. In our tests, the formation energies of CoSb, Co₂P, Zr₂Co, HfCo₂, FeGe, FeSi and Cr₃Si lay about 0.1 to 0.2 eV per atom above measured ones, but those of Pt's alloys with Cr or Fe (CrPt₃, FePt, FePt₃ and Fe₃Pt) lay about as far below.", "r²SCAN can give a metal moments that are too large, or that the real one lacks, and can choose the wrong order."], "values": {"formation_energy_eV_per_atom": -0.147, "energy_above_hull_meV_per_atom": 58, "cohesive_energy_eV_per_atom": 4.66, "band_gap_eV": 0.0, "states_at_fermi_level_per_eV_per_atom": 0.43, "unenhanced_sommerfeld_coefficient_mJ_per_K2_per_mol_of_atoms": 1.01, "density_g_per_cm3": 11.58, "volume_Å3_per_atom": 14.13, "magnetic_order": "ferromagnetic", "kind_of_order_is_decided_in_this_method": true, "net_moment_μB_per_formula_unit": 11.26, "formation_energy_with_spin_orbit_eV_per_atom": -0.142, "band_gap_with_spin_orbit_eV": 0.0, "states_at_fermi_level_with_spin_orbit_per_eV_per_atom": 0.45, "dimensions_of_bonding": 3, "is_polar": false, "nearest_neighbours_Å": {"Fe–Pd": 2.67, "Fe–Pt": 2.67, "Pd–Pd": 2.67, "Fe–Fe": 2.69}, "neighbours": {"Fe1": "2 Fe at 2.69 Å, 8 Pd at 2.70 Å and 2 Pt at 2.72 Å [cuboctahedron]", "Fe2": "8 Pd (2 at 2.69, 4 at 2.70 and 2 at 2.74 Å) and 4 Fe (2 at 2.69 and 2 at 2.72 Å) [anticuboctahedron]", "Fe3": "8 Pd (2 at 2.67, 4 at 2.74 and 2 at 2.78 Å), 2 Pt at 2.67 Å and 2 Fe at 2.72 Å [anticuboctahedron]", "Pd1": "4 Pd (1 at 2.67, 2 at 2.71 and 1 at 2.78 Å), 6 Fe (4 at 2.70 and 2 at 2.74 Å) and 2 Pt at 2.73 Å [cuboctahedron]", "Pd2": "6 Fe at 2.67 to 2.78 Å, 4 Pd (3 at 2.71 and 1 at 2.74 Å) and 2 Pt at 2.71 Å [anticuboctahedron]", "Pt": "4 Fe (2 at 2.67 and 2 at 2.72 Å) and 8 Pd (4 at 2.71 and 4 at 2.73 Å) [cuboctahedron]"}, "lowest_mixture_of_other_formulas": [{"formula": "FePd2", "space_group": "I4/mmm", "share_of_atoms": 0.75, "formation_energy_eV_per_atom": -0.161, "structure_is_from": "Alexandria"}, {"formula": "FePt", "space_group": "P4/mmm", "share_of_atoms": 0.25, "formation_energy_eV_per_atom": -0.341, "structure_is_from": "the Materials Project"}], "energy_above_that_mixture_meV_per_atom": 58}, "structure": {"cell": {"a": 8.82, "b": 5.447, "c": 4.704}, "sites": [["Fe", "2a", 0, 0, 0], ["Fe", "2e", 0.25, 0, 0.3267], ["Fe", "2f", 0.25, 0.5, 0.3199], ["Pd", "4h", 0, 0.2447, 0.5], ["Pd", "4k", 0.25, 0.2489, 0.8335], ["Pt", "2b", 0, 0.5, 0]], "relaxed_in": "r²SCAN", "before_relaxation": {"source": "a calculated one from the Alexandria database", "space_group": "Pmma", "cell": {"a": 8.873, "b": 5.485, "c": 4.734}, "sites": [["Fe", "2a", 0, 0, 0], ["Fe", "2e", 0.25, 0, 0.3283], ["Fe", "2f", 0.25, 0.5, 0.3244], ["Pd", "4h", 0, 0.2451, 0.5], ["Pd", "4k", 0.25, 0.2477, 0.8366], ["Pt", "2b", 0, 0.5, 0]]}}, "run_times": {"relaxation_and_ground_state": ["The learned potential PET-OMat, first guess at the structure, which DFT may not use (16 atoms): 9 s on 4 vCPUs (Intel Xeon).", "r²SCAN single point, 2 runs (16 atoms): 34 s (216 k-points, light settings) and 36 s (48 k-points, spin-polarised) on 4 vCPUs (Intel Xeon).", "r²SCAN single point, 28 runs (spin-polarised): from 20 s (16 atoms, 216 k-points, light settings) to 2.9 min (32 atoms, 108 k-points, light settings) on 16 vCPUs (Intel Xeon), summing to 33 min.", "r²SCAN relaxation, 4 runs (spin-polarised): from 32 s (16 atoms, 180 k-points, 5 steps) to 4.0 min (32 atoms, 90 k-points, 6 steps) on 16 vCPUs (Intel Xeon), summing to 8.6 min.", "r²SCAN single point with band energies (16 atoms, 392 k-points, bands at 195 k-points, spin-polarised): 91 s on 16 vCPUs (Intel Xeon).", "r²SCAN single point with density of states (16 atoms, 108 k-points, 864-point k-mesh for the density of states, spin-polarised): 59 s on 16 vCPUs (Intel Xeon).", "r²SCAN+SOC single point with density of states (16 atoms, 108 k-points, 864-point k-mesh for the density of states): 2.9 min on 16 vCPUs (Intel Xeon).", "Together these used 13 vCPU-hours."]}}